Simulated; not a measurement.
{"series": "Capture at the levels of Sn_Si–F_i in α-quartz SiO₂", "what_changes": "the charge", "about": "These values are gathered from the members' own records, and the series may have further members that aren't given here. A pair of members is compared in the methods that have both. The methods disagree on it if two put it in opposite orders, each by more than any stated margin, and it's otherwise too close to tell if one is within that margin. Signs are counted likewise. A percentage is null where the mean size is within the margin. Agreement between methods doesn't show that they're right.", "quantities": [{"quantity": "the level above the valence band, in eV", "methods_and_checks": ["DFT, in supercells of 120 to 224 sites, with the screened hybrid HSE06, r²SCAN with 1/ε∞ of exact exchange (DD-r²SCAN), the middle-range hybrid HISS and plain r²SCAN. Each has its own band edges and its own curves, along the line between the two charges' minima. A small v is a vacancy. HSE06's levels passed their lab check, missing 55 measured ones, mostly in Si, Ge and GaN, by 0.13 eV on average (10% of the gap), while HISS's and r²SCAN's failed it. HSE06's differences within a host missed by 0.14 eV, nearly their own mean size, its only three in oxides were about 0.4 eV too shallow, and no gate oxide or silicon nitride was checked."], "members": [{"member": "(+1/0)", "note": "Its own record has further notes. It's outside the gap in r²SCAN. The search for starts, in HSE06 or r²SCAN, met a state well under its own lowest Sn_Si–F_i(+1), at this charge or another, in which the host had rearranged further or another defect had formed. That state wasn't taken as a start.", "HSE06": 0.85, "DD-r²SCAN": 2.19, "HISS": 1.43, "r²SCAN": -0.27}, {"member": "(0/-1)", "note": "Its own record has further notes.", "HSE06": 1.66, "DD-r²SCAN": 3.32, "HISS": 2.2, "r²SCAN": 0.92}], "agreement": {"margin": 0.03, "all methods": {"on_each_pair's_order": {"disagree": 0}}, "DD-r²SCAN against HSE06": {"on_each_member's_sign": {"agree": 2, "disagree": 0}, "on_each_pair's_order": {"disagree": 0}, "mean_difference": 1.5, "mean_absolute_difference_as_percent_of_the_mean_size": 119.5, "mean_absolute_difference_in_changes_between_members_as_percent_of_their_mean_size": 39.5}, "HISS against HSE06": {"on_each_member's_sign": {"agree": 2, "disagree": 0}, "on_each_pair's_order": {"disagree": 0}, "mean_difference": 0.56, "mean_absolute_difference_as_percent_of_the_mean_size": 44.6, "mean_absolute_difference_in_changes_between_members_as_percent_of_their_mean_size": 4.9}, "r²SCAN against HSE06": {"on_each_pair's_order": {"disagree": 0}, "mean_difference": -0.93, "mean_absolute_difference_as_percent_of_the_mean_size": 74.1, "mean_absolute_difference_in_changes_between_members_as_percent_of_their_mean_size": 46.9}}}, {"quantity": "the mean of the two charges' relaxation energies, in eV", "methods_and_checks": ["DFT, in supercells of 120 to 224 sites, with the screened hybrid HSE06, r²SCAN with 1/ε∞ of exact exchange (DD-r²SCAN), the middle-range hybrid HISS and plain r²SCAN. Each has its own band edges and its own curves, along the line between the two charges' minima. A small v is a vacancy. These missed their lab check: 20 in HSE06, mostly in GaN, were too large by 0.17 eV on average (53% of their mean), as an offset and not a factor, though changes within a host were good to 28%."], "members": [{"member": "(+1/0)", "note": "Its own record has further notes. HSE06's and HISS's rest on an extended curve. In r²SCAN the relaxation energy of Sn_Si–F_i(+1) is from a calculated point that the curves leave out, where the carrier has partly spread.", "HSE06": 3.69, "DD-r²SCAN": 4.63, "HISS": 4.41}, {"member": "(0/-1)", "note": "Its own record has further notes. r²SCAN's rests on an extended curve.", "HSE06": 1.74, "DD-r²SCAN": 2.03, "HISS": 1.99}]}, {"quantity": "the classical barrier to capturing an electron, in eV, where the level is in the gap and the curves give one under 2.5", "methods_and_checks": ["DFT, in supercells of 120 to 224 sites, with the screened hybrid HSE06, r²SCAN with 1/ε∞ of exact exchange (DD-r²SCAN), the middle-range hybrid HISS and plain r²SCAN. Each has its own band edges and its own curves, along the line between the two charges' minima. A small v is a vacancy. These missed their lab check: half of 16 in HSE06 were 0.12 to 2.3 eV where the measured activation energy is under 0.09, so a high one doesn't show that the real capture is slow."], "members": [{"member": "(+1/0)", "note": "Its own record has further notes. HSE06's rests on an extended curve.", "HSE06": 0.01}, {"member": "(0/-1)", "note": "Its own record has further notes. HISS's rests on an extended curve."}]}, {"quantity": "the classical barrier to capturing a hole, in eV, where the level is in the gap and the curves give one under 2.5", "methods_and_checks": ["DFT, in supercells of 120 to 224 sites, with the screened hybrid HSE06, r²SCAN with 1/ε∞ of exact exchange (DD-r²SCAN), the middle-range hybrid HISS and plain r²SCAN. Each has its own band edges and its own curves, along the line between the two charges' minima. A small v is a vacancy. These missed their lab check: half of 16 in HSE06 were 0.12 to 2.3 eV where the measured activation energy is under 0.09, so a high one doesn't show that the real capture is slow."], "members": [{"member": "(+1/0)", "note": "Its own record has further notes."}, {"member": "(0/-1)", "note": "Its own record has further notes. HSE06's, DD-r²SCAN's, HISS's and r²SCAN's rest on an extended curve.", "HSE06": 0.01, "HISS": 0.06, "r²SCAN": 0.01}]}]}